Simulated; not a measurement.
{"formula": "AmRe3O12", "space_group": "P6_3/m", "property": "magnetic ground state among collinear orders", "method": {"name": "r²SCAN", "program": "dft", "known_error": "On compounds of Ce, Yb and the actinides in our tests, it told rightly whether a magnet has a net moment or is an antiferromagnet in 29 of 41, and gave moments to 30 of 43 that have no magnetic order."}, "notes": ["The moments are spins alone, and a site's is that within a sphere whose radius is about 0.4 of its atom's shortest bond.", "The values with spin–orbit coupling rest on a further run, with no atom moved and the spins started along c. All the others leave it out.", "Rough estimates, from structures that learned potentials relaxed, put some other structures of this formula higher, and DFT didn't calculate them.", "Nearly all the compounds of Am from which the hull is built are copies of like elements' compounds, so a missing competing phase is likelier than usual.", "A partly filled 5f shell has several states in r²SCAN, and a calculation can end in one that is up to 0.1 eV per atom above the lowest, with another gap and another ranking of the magnetic orders. In our tests against measurement, r²SCAN bound trivalent americium too weakly, by about 0.8 eV for each Am atom, and tetravalent by 0.4. So it can make americium divalent where it really isn't.", "The moments on americium are the spins alone, without the orbital moment. In trivalent americium, the usual kind, the orbital moment cancels the spin, so americium may really have no moment.", "r²SCAN puts the filled 5f levels of americium too high and the empty ones too low, so the real gap may be much wider than r²SCAN's, as it was by 1.5 to 2 eV in our tests of three dioxides.", "The ground state's band edges weren't searched for again with spin–orbit coupling, so its gap with that may be too wide. The ground state's two gaps alone don't show whether spin–orbit coupling has inverted the bands.", "With spin–orbit coupling a gap in r²SCAN is usually too narrow, unless the bands are inverted, so it needn't be nearer the real one than the gap without."], "caution": "Some of these results are doubtful; see the notes after them.", "values": {"magnetic_order": "antiferromagnetic", "kind_of_order_is_decided_in_this_method": false, "net_moment_μB_per_formula_unit": 0.0, "site_moments_μB": {"Am": [5.49, -5.49]}, "with_spin_orbit": {"sizes_of_spin_moments_μB": {"Am": 5.28}}, "without_it_on_the_same_k_points": {"sizes_of_spin_moments_μB": {"Am": 5.49}}, "list_of_orders_from_another_structure_or_filling": [{"order": "spins opposed in none of the Am–Am pairs at 6.25 Å and 2/3 at 6.67 Å", "energy_meV_per_magnetic_atom": -94}, {"order": "spins opposed in none of the Am–Am pairs at 6.25 Å and 1/3 at 6.67 Å", "energy_meV_per_magnetic_atom": -94}, {"order": "spins opposed in all of the Am–Am pairs at 6.25 Å and half at 6.67 Å", "energy_meV_per_magnetic_atom": -50}, {"order": "parallel spins", "energy_meV_per_magnetic_atom": 0}, {"order": "the ground state's order (spins opposed in none of the Am–Am pairs at 6.25 Å and all at 6.67 Å)", "energy_meV_per_magnetic_atom": 1.3}]}, "structure": {"cell": {"a": 10.153, "c": 6.306}, "sites": [["Am", "2c", "1/3", "2/3", 0.25], ["Re", "6h", 0.396, 0.0898, 0.25], ["O", "6h", 0.1073, 0.4019, 0.25], ["O", "6h", 0.2759, 0.1609, 0.25], ["O", "12i", 0.1544, 0.6426, 0.5267]], "relaxed_in": "r²SCAN", "starting_structure": "a guess, made by putting other elements into another crystal's structure, with its cell estimated from like compounds, by learned potentials and a fit to DFT's volumes"}, "ground_state": {"method": "r²SCAN", "program": "dft", "energy_above_hull_meV_per_atom": 0}, "notes_on_the_results": {"notes": ["By their coarse meshes of k-points, the list's energies can be several meV off.", "The magnetic order is undecided, since the lowest states are too close to rank with confidence. One of them has a net moment of 6.0 μB per formula unit, and the values are for another. Spins are parallel out to 6.31 Å, and opposed in all of the Am–Am pairs at 6.66 Å. The spins form alternating (001) layers, 3.2 Å apart. With its spins parallel, the net moment is 6.00 μB per formula unit, which counts the spin outside the spheres too.", "This is the lowest state found from five collinear starts. The list's distances and energies, per Am, are from rougher runs with fewer k-points, on the structure to which parallel spins first relaxed. With the two compared states relaxed and with the full k-points, this state lies 0.1 meV per Am below parallel spins. The order that is lowest in the list ends 0.1 meV per Am above this one. The gap depends on the order: in r²SCAN and on the same k-points, another state, with a net moment of 6.0 μB per formula unit, has a gap that is 0.08 eV narrower.", "Parallel spins gain 108 meV per Am by a distortion that changes the crystal's symmetry, to which an opposed order led, and the comparison allows for that. Much of that gain may come from another filling of the f orbitals, and not from the atoms' moves.", "A distortion to a lower symmetry strains the crystal by up to 0.4% and shifts atoms by up to 0.04 Å, which is averaged out in the structure that is given. Before that averaging, Am has 9 O at 2.43 to 2.54 Å.", "The list is from before parallel spins gained 108 meV per Am, so its differences hold much of that gain, and aren't couplings of the spins."]}}